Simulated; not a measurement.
{"formula": "TlCa2PuBr8", "space_group": "P2/m", "property": "relaxed structure and formation energy", "method": {"name": "r²SCAN+U (U = 1 eV on Pu)", "program": "dft", "known_error": "On 18 oxides and halides of Np and Pu in our tests, each left out of the fit of its elements' energies, it missed measured formation enthalpies by 0.04 eV per atom on average, but, partly against estimated enthalpies, it put some halides 0.05 to 0.27 too low."}, "notes": ["A learned potential took the relaxation's first steps, and DFT finished it. No distortion of lower symmetry was looked for, except any that an order of spins or orbitals brings, so the crystal may be unstable against one.", "The values with spin–orbit coupling rest on a further run, with no atom moved and the spins started along c. All the others leave it out.", "The hull is built from a list of measured and predicted phases of these elements, in the same method. Most of those were relaxed by a learned potential and then loosely by DFT, which in a few left the potential's cell as it was.", "The energies of the metals with a U, and of O₂, F₂ and Cl₂, each have a shift that is fitted to measured formation enthalpies.", "The density takes Pu's mass number as 244.", "A label such as Br1 counts that element's sites, in the structure's order.", "The formation energy is relative to hcp Tl, fcc Ca, Pu's fitted energy and solid Br₂.", "Our list of phases has no other structure of this formula, so none was compared.", "The moments on plutonium are the spins alone, without the orbital moment, which opposes the spin and is usually as large or larger. The real moments on plutonium, and their order, may be quite different, or they may vanish. With five 5f electrons plutonium's real moment is about 1 μB at most, and with six it is zero, so a larger spin here doesn't mean a larger real moment.", "Plutonium has no stable isotope, so this crystal is radioactive.", "The formation energy isn't corrected for spin–orbit coupling.", "In our tests on NpO₂ and PuO₂, the gap in r²SCAN+U was 0.9 to 1.4 eV too narrow (against the measured gaps in McCleskey et al., J. Appl. Phys. 113, 013515, 2013).", "r²SCAN+U can choose the wrong magnetic order, or give one to a crystal that really has none."], "caution": "Some of these results are doubtful; see the notes after them.", "values": {"formation_energy_eV_per_atom": -1.946, "energy_above_hull_meV_per_atom": 51, "band_gap_eV": 1.63, "gap_is_direct": true, "least_direct_gap_eV": 1.63, "density_g_per_cm3": 4.51, "volume_Å3_per_atom": 35.82, "magnetic_order": "ferromagnetic", "kind_of_order_is_decided_in_this_method": false, "net_moment_μB_per_formula_unit": 5.0, "band_gap_with_spin_orbit_eV": 1.68, "dimensions_of_bonding": 3, "is_polar": false, "nearest_neighbours_Å": {"Ca–Br": 2.86, "Pu–Br": 2.86, "Tl–Br": 3.2}, "neighbours": {"Tl": "6 Br (2 at 3.20 and 4 at 3.25 Å) [TlBr₆ octahedron, angles 79 to 101°]", "Ca": "6 Br (2 at 2.86, 2 at 2.91 and 2 at 3.03 Å) [CaBr₆ octahedron, angles 79 to 100°]", "Pu": "6 Br (4 at 2.86 and 2 at 2.98 Å) [PuBr₆ octahedron]", "Br1": "2 Ca at 2.86 Å (101° apart) and 1 Tl at 3.20 Å", "Br2": "1 Pu at 2.98 Å and 2 Ca at 3.03 Å", "Br3": "1 Pu at 2.86 Å, 1 Ca at 2.91 Å and 1 Tl at 3.25 Å"}, "lowest_mixture_of_other_formulas": [{"formula": "CaBr2", "space_group": "R-3m", "share_of_atoms": 0.5, "formation_energy_eV_per_atom": -2.313, "structure_is_from": "Alexandria"}, {"formula": "Tl2PuBr5", "space_group": "Pnma", "share_of_atoms": 0.333, "formation_energy_eV_per_atom": -1.531, "structure_is_from": "Alexandria"}, {"formula": "PuBr3", "space_group": "C2/m", "share_of_atoms": 0.167, "formation_energy_eV_per_atom": -1.983, "structure_is_from": "the Materials Project"}], "energy_above_that_mixture_meV_per_atom": 51}, "structure": {"cell": {"a": 6.766, "b": 8.98, "c": 7.076, "beta": 90.36}, "sites": [["Tl", "1a", 0, 0, 0], ["Ca", "2l", 0.5, 0.2457, 0.5], ["Pu", "1b", 0, 0.5, 0], ["Br", "2m", 0.2689, 0, 0.6302], ["Br", "2n", 0.2613, 0.5, 0.6625], ["Br", "4o", 0.2539, 0.2794, 0.1632]], "relaxed_in": "r²SCAN+U (U = 1 eV on Pu)", "before_relaxation": {"source": "a calculated one from the Alexandria database", "space_group": "P2/m", "cell": {"a": 6.858, "b": 9.048, "c": 7.1, "beta": 90.23}, "sites": [["Tl", "1a", 0, 0, 0], ["Ca", "2l", 0.5, 0.2459, 0.5], ["Pu", "1b", 0, 0.5, 0], ["Br", "2m", 0.2732, 0, 0.6317], ["Br", "2n", 0.2655, 0.5, 0.6692], ["Br", "4o", 0.2481, 0.2813, 0.1666]]}}, "notes_on_the_results": {"notes": ["The lowest orders that were compared lie within 1 meV per magnetic atom of each other, so in this method the crystal would order only below about 10 K, if at all, unless other pairs of spins couple more strongly.", "Through its 6 Br, Tl shares edges with 2 Pu, and corners with 8 Ca. Through its 6 Br, Ca shares edges with 2 Ca, and corners with 4 Tl and 4 Pu. Through its 6 Br, Pu shares edges with 2 Tl, and corners with 8 Ca.", "The CaBr₂ in the mixture lies 8 meV per atom below a measured form, which is in space group Pnnm (COD 4031227).", "The magnetic order is undecided, since the lowest states are too close to rank with confidence.", "The gap depends on the order: in r²SCAN+U and on the same k-points, another state, with opposed spins and no net moment, has a gap that is 0.06 eV wider.", "Occupations of the f shells' natural orbitals, out of 1 for each spin, with U = 1 eV on Pu: Pu, majority 1.00 × 2, 0.99 × 3, 0.08, 0.06 and minority 0.04 × 2, 0.03, 0.02, 0.01 × 2, 0.00. These 5f orbitals are found without spin–orbit coupling, which would mix them, so the real states are combinations of them.", "The electrons with a U may settle in several states, and this is the lowest that a search found in this cell.", "The band gap is direct, at the zone-boundary point k = (0.5, 0.5, 0). Both edges of the gap belong to the majority spin. The conduction bands are as low at the zone-boundary point k = (0.5, 0, 0), to within 0.01 eV. Here k is in the reciprocal axes of the conventional cell."]}, "run_times": {"relaxation_and_ground_state": ["The learned potential PET-OMat, first guess at the structure, which DFT may not use (12 atoms): 9 s on 4 vCPUs (AMD EPYC).", "r²SCAN+U single point, 13 runs (spin-polarised): from 37 s (24 atoms, 8 k-points, light settings) to 2.6 min (12 atoms, 24 k-points) on 4 vCPUs (Intel Xeon), summing to 13 min.", "r²SCAN+U search for the lowest filling of the orbitals, 2 runs (12 atoms, 8 k-points, spin-polarised, light settings): 52 to 56 s each on 4 vCPUs (Intel Xeon).", "r²SCAN+U relaxation, 4 runs (spin-polarised): from 58 s (12 atoms, 96 k-points, 2 steps) to 3.0 min (24 atoms, 54 k-points, 2 steps) on 16 vCPUs, summing to 7.6 min.", "r²SCAN+U single point with band energies, 3 runs (12 atoms, spin-polarised): from 27 s (16 k-points, bands at 18 k-points) to 63 s (108 k-points, bands at 72 k-points) on 16 vCPUs (Intel Xeon), summing to 2.5 min.", "r²SCAN+U+SOC single point with band energies (12 atoms, 16 k-points, bands at 18 k-points): 2.2 min on 16 vCPUs (Intel Xeon).", "Together these used 4.3 vCPU-hours."]}}